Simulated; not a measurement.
{"material": "amorphous SiO₂/largely crystalline HfO₂ with an oxide layer of 50% Ce and 50% Ga", "family": "dipole layers between amorphous silica and largely crystalline hafnia", "design": {"dopant": "Ce", "codopant": "Ga", "share": 50}, "added_cations_1e14_per_cm2": {"Ce": 3.63, "Ga": 3.63}, "method": "Learned potentials made this structure. NEP89 quenched the two films, and PET-MAD relaxed them, and then, with every mass set to 25 u, melted the middle of the stack at 5000 K, held it at 3200 K for 4.5 ps, cooled it to 1400 K in 9 ps and then to 100 K, and relaxed it. r²SCAN at 500 eV (PAW, Γ point, dipole correction) then relaxed it for up to 12 steps, towards 0.12 eV/Å. Atoms tagged 0 stayed where the potentials put them, and those tagged 2 moved as one body. The undoped stacks' and crystalline oxides' values were calculated beforehand in the DFT code, with the same PAW files. A threshold shift is the vacuum step of a blank, which is the same stack with a layer of HfO₂, less this stack's.", "check_against_measurements": "This method missed its check: for six elements, differences between mean shifts were 0.32 V off, where 0.25 was allowed and predicting no change gives 0.44. That supports a large change's direction, and not its size. The other quantities are unchecked. No measured shift was compared for Ce. No measured shift was compared for Ga.", "limits": "There is no silicon channel, gate metal or fixed charge, and the layer was put at the interface by hand. The potentials have no explicit long-range electrostatics. PET-MAD's energies favour large dipoles more than r²SCAN's do, so it probably exaggerates differences between layers. The slab's free faces can set its gap. The melt's height is fixed by an assumed volume for each oxide, which the added thickness mostly repeats.", "note": "This is one small glass. Its step scatters from glass to glass by 0.6 to 1.2 V, depending on the layer, so only the mean of many is a prediction. A state's shares are as the DFT code divides it among the atoms, and another division would give other shares.", "zero_of_the_shifts": "The blank only adds HfO₂ to HfO₂, which should shift nothing, yet its vacuum step lies 0.26 ± 0.05 V from that of the stack with no layer, for an unknown cause. So the zero of these shifts is unsure by about that much, and those from the blank were mostly more negative than the measured ones. This layer's mean shift is negative from the blank and positive from the stack with no layer, so the calculation doesn't show which way it moves a threshold.", "threshold_shift_of_all_cells_V": {"mean": -0.253, "standard_error": 0.059, "cells": 126, "mean_from_the_stack_with_no_layer": 0.024}, "r2SCAN": {"vacuum_step_hafnia_less_silica_eV": -0.288, "slab_gap_eV": 0.895, "highest_filled_state_shares": {"O": 0.94, "Si": 0.0, "Hf": 0.05, "Ga": 0.0, "Ce": 0.01}, "lowest_empty_state_shares": {"O": 0.03, "Si": 0.0, "Hf": 0.0, "Ga": 0.0, "Ce": 0.97}, "threshold_shift_V": -2.098, "largest_force_left_eV_per_angstrom": 0.062, "dopants": {"Ce": {"effective_coordination_number": 4.68, "oxygen_bond_angstrom": 2.208, "share_of_its_oxygens_on_Si": 0.21, "share_of_its_oxygens_on_Hf": 0.68}, "Ga": {"effective_coordination_number": 3.9, "oxygen_bond_angstrom": 1.85, "share_of_its_oxygens_on_Si": 0.6, "share_of_its_oxygens_on_Hf": 0.2}}, "Si_O_Si_bridges": 41, "oxygens_on_one_Si": 13, "O_O_bonds": 0}, "structure_from_the_learned_potentials": {"cell_angstrom": [10.5, 10.5, 29.0], "elements": "O Si Si Si O O O Si O O O Si Si O Si O Si Si Si O Si O O Si O O O Si Si O O O O O Si O O Si O O Si O O O O Si O O Si O O O O Si O Si O O O Si Si O O Si O O O O O O O O Hf O O Hf O O O O Hf O O Hf Hf O Hf O O O Hf O Hf O O O O O Hf O Hf O O O Hf O O Hf O O Hf Hf O O Hf O O O O Hf Hf O O O O Hf O Hf O O Hf O O O Hf O O O Hf O Hf O O Hf O Ga O Ce Ce Ga O O O Ce O O Ce O Ga O O O O O Ga O", "tags": "1110001111100100011011100101100111000101100000110010101100000111001000012121221112122112221111122121211122121111212222112211112222121122222211211111111111111111111111", "positions_angstrom": [[9.162, 5.303, 13.974], [0.15, 5.253, 14.522], [6.377, 7.405, 9.111], [1.159, 3.825, 5.947], [6.919, 7.622, 5.963], [6.469, 1.469, 6.184], [10.088, 3.955, 9.836], [10.089, 2.447, 13.828], [9.421, 8.893, 13.329], [7.961, 10.11, 10.82], [1.427, 10.194, 10.632], [8.874, 3.632, 6.272], [10.361, 4.846, 8.448], [1.925, 8.31, 12.275], [3.841, 4.795, 5.751], [1.033, 4.197, 7.534], [7.846, 0.888, 6.862], [7.319, 0.841, 9.982], [4.7, 9.888, 9.864], [4.77, 3.497, 5.352], [6.286, 6.091, 11.783], [10.062, 1.236, 10.017], [7.84, 2.345, 10.464], [8.081, 8.376, 6.846], [1.217, 0.791, 8.184], [0.643, 3.682, 14.223], [1.856, 8.238, 7.365], [9.497, 8.891, 14.977], [0.478, 0.032, 9.393], [8.982, 2.022, 6.566], [10.392, 9.069, 8.816], [6.968, 6.801, 12.967], [5.465, 8.458, 9.878], [1.187, 6.22, 13.711], [2.26, 1.358, 7.081], [3.602, 4.779, 7.35], [3.718, 9.927, 8.574], [9.471, 2.628, 10.624], [2.317, 4.683, 5.158], [9.678, 2.776, 12.242], [3.685, 4.516, 11.366], [7.567, 8.204, 8.406], [1.594, 2.268, 5.932], [10.159, 4.002, 5.321], [4.715, 6.122, 5.429], [6.066, 3.047, 6.235], [0.58, 9.018, 15.519], [5.691, 0.666, 9.935], [0.318, 7.854, 7.84], [0.245, 6.421, 8.614], [2.542, 0.351, 13.037], [8.157, 9.908, 6.305], [3.116, 10.137, 15.703], [4.162, 3.597, 8.292], [3.506, 2.269, 14.91], [2.416, 6.883, 12.856], [7.372, 3.883, 5.711], [3.384, 2.216, 7.893], [7.768, 0.681, 8.447], [3.17, 9.232, 7.198], [5.41, 7.195, 6.439], [2.907, 5.937, 11.599], [5.243, 4.914, 11.96], [2.406, 9.787, 11.836], [5.585, 6.609, 7.954], [2.811, 0.039, 6.305], [3.978, 4.098, 9.821], [9.612, 7.793, 6.719], [8.996, 4.578, 7.595], [4.389, 8.449, 6.507], [5.712, 3.369, 7.807], [3.898, 9.791, 11.231], [4.162, 0.05, 23.413], [6.954, 7.11, 18.197], [5.635, 0.051, 22.028], [3.27, 0.065, 19.732], [2.87, 8.808, 23.785], [8.155, 7.049, 21.834], [9.75, 0.041, 18.079], [6.99, 8.827, 20.167], [0.438, 1.729, 18.494], [8.158, 3.55, 21.835], [3.798, 2.743, 17.553], [4.162, 3.551, 23.416], [6.747, 5.303, 22.319], [4.31, 8.653, 19.767], [8.159, 1.158, 16.643], [5.63, 7.052, 22.026], [0.063, 1.8, 23.836], [0.063, 8.802, 23.838], [4.383, 1.135, 16.465], [3.439, 5.416, 16.295], [0.514, 5.588, 18.315], [7.058, 1.744, 20.214], [1.599, 5.554, 20.113], [2.909, 0.052, 21.827], [5.31, 8.799, 23.841], [1.759, 8.734, 20.221], [9.414, 3.55, 23.416], [9.425, 5.048, 19.352], [1.496, 5.305, 22.314], [1.764, 1.869, 20.134], [1.911, 7.281, 18.061], [9.054, 2.564, 17.771], [1.5, 1.803, 22.312], [0.378, 7.054, 22.023], [7.208, 10.422, 18.02], [6.75, 1.801, 22.321], [8.682, 7.597, 15.487], [9.598, 1.797, 20.048], [5.876, 8.881, 18.448], [8.304, 6.944, 19.685], [5.634, 3.552, 22.029], [9.507, 8.874, 20.064], [1.499, 8.803, 22.311], [0.384, 0.052, 22.022], [0.061, 5.302, 23.838], [5.308, 5.302, 23.842], [8.827, 2.546, 14.881], [3.208, 3.346, 19.639], [9.412, 7.051, 23.415], [8.161, 0.045, 21.835], [7.104, 5.304, 20.249], [4.103, 5.274, 19.275], [1.76, 0.029, 18.393], [8.377, 0.144, 19.776], [2.907, 3.553, 21.831], [9.417, 0.049, 23.415], [8.121, 5.303, 23.789], [8.123, 1.803, 23.79], [0.42, 8.906, 18.671], [2.867, 5.307, 23.785], [6.273, 1.553, 15.861], [5.24, 2.135, 12.781], [6.748, 8.801, 22.319], [2.903, 7.06, 21.829], [0.382, 3.553, 22.023], [2.871, 1.804, 23.784], [4.159, 7.053, 23.414], [5.311, 1.801, 23.841], [3.096, 6.991, 19.762], [0.28, 1.019, 13.912], [8.121, 8.8, 23.792], [8.064, 3.429, 19.612], [4.734, 7.739, 17.066], [3.468, 1.924, 13.082], [1.131, 1.72, 16.425], [2.269, 3.635, 16.113], [6.795, 2.737, 13.858], [7.776, 6.286, 14.647], [4.555, 10.462, 18.054], [7.56, 0.974, 13.217], [3.586, 7.183, 13.924], [3.0, 7.687, 15.946], [2.901, 3.388, 12.152], [1.419, 3.67, 18.262], [5.657, 5.314, 17.407], [9.823, 7.233, 18.214], [1.388, 0.256, 15.22], [6.68, 3.755, 18.117], [0.497, 5.386, 16.134], [6.79, 6.34, 10.297], [6.58, 5.119, 15.355], [8.762, 10.22, 15.511], [8.449, 10.118, 12.539], [4.263, 1.792, 20.013]]}, "structure_after_r2SCAN": {"cell_angstrom": [10.5, 10.5, 29.0], "elements": "O Si Si Si O O O Si O O O Si Si O Si O Si Si Si O Si O O Si O O O Si Si O O O O O Si O O Si O O Si O O O O Si O O Si O O O O Si O Si O O O Si Si O O Si O O O O O O O O Hf O O Hf O O O O Hf O O Hf Hf O Hf O O O Hf O Hf O O O O O Hf O Hf O O O Hf O O Hf O O Hf Hf O O Hf O O O O Hf Hf O O O O Hf O Hf O O Hf O O O Hf O O O Hf O Hf O O Hf O Ga O Ce Ce Ga O O O Ce O O Ce O Ga O O O O O Ga O", "tags": "1110001111100100011011100101100111000101100000110010101100000111001000012121221112122112221111122121211122121111212222112211112222121122222211211111111111111111111111", "positions_angstrom": [[9.194, 5.176, 13.79], [0.177, 5.116, 14.34], [6.377, 7.401, 9.114], [1.159, 3.825, 5.947], [6.919, 7.622, 5.963], [6.469, 1.469, 6.184], [10.077, 3.978, 9.826], [10.006, 2.346, 13.696], [9.467, 8.731, 13.152], [8.043, 10.159, 10.819], [1.369, 10.226, 10.631], [8.874, 3.632, 6.272], [10.361, 4.846, 8.448], [1.892, 8.296, 12.22], [3.841, 4.795, 5.751], [1.033, 4.197, 7.534], [7.846, 0.888, 6.862], [7.324, 0.835, 9.981], [4.698, 9.869, 9.865], [4.77, 3.497, 5.352], [6.29, 6.081, 11.767], [10.038, 1.275, 9.933], [7.797, 2.374, 10.382], [8.081, 8.376, 6.846], [1.217, 0.791, 8.184], [0.631, 3.52, 14.077], [1.856, 8.238, 7.365], [9.564, 8.724, 14.793], [0.441, 0.046, 9.372], [8.982, 2.022, 6.566], [10.392, 9.069, 8.816], [6.98, 6.767, 12.952], [5.442, 8.43, 9.894], [1.216, 6.079, 13.524], [2.26, 1.358, 7.081], [3.602, 4.779, 7.35], [3.718, 9.927, 8.574], [9.419, 2.64, 10.548], [2.317, 4.683, 5.158], [9.59, 2.75, 12.152], [3.679, 4.525, 11.326], [7.567, 8.204, 8.406], [1.594, 2.268, 5.932], [10.159, 4.002, 5.321], [4.715, 6.122, 5.429], [6.066, 3.047, 6.235], [0.649, 8.914, 15.304], [5.706, 0.616, 9.915], [0.318, 7.854, 7.84], [0.245, 6.421, 8.614], [2.476, 0.367, 13.006], [8.157, 9.908, 6.305], [3.189, 9.986, 15.46], [4.162, 3.597, 8.292], [3.844, 2.25, 14.676], [2.402, 6.833, 12.7], [7.372, 3.883, 5.711], [3.384, 2.216, 7.893], [7.768, 0.681, 8.447], [3.17, 9.232, 7.198], [5.41, 7.195, 6.439], [2.881, 5.947, 11.405], [5.203, 4.949, 11.937], [2.358, 9.777, 11.795], [5.585, 6.609, 7.954], [2.811, 0.039, 6.305], [3.985, 4.049, 9.815], [9.612, 7.793, 6.719], [8.996, 4.578, 7.595], [4.389, 8.449, 6.507], [5.712, 3.369, 7.807], [3.857, 9.833, 11.219], [4.208, -0.085, 23.155], [7.045, 7.002, 17.93], [5.68, -0.084, 21.77], [3.319, -0.057, 19.503], [2.915, 8.672, 23.528], [8.2, 6.914, 21.576], [9.812, -0.072, 17.778], [7.058, 8.669, 19.931], [0.516, 1.604, 18.221], [8.203, 3.415, 21.577], [3.83, 2.616, 17.336], [4.208, 3.415, 23.158], [6.792, 5.168, 22.062], [4.371, 8.525, 19.57], [8.222, 0.996, 16.435], [5.675, 6.916, 21.768], [0.109, 1.665, 23.578], [0.108, 8.666, 23.581], [4.39, 0.982, 16.289], [3.51, 5.326, 16.068], [0.569, 5.433, 18.101], [7.134, 1.607, 19.952], [1.669, 5.411, 19.855], [2.954, -0.084, 21.57], [5.356, 8.664, 23.583], [1.809, 8.595, 19.951], [9.46, 3.415, 23.158], [9.488, 4.904, 19.132], [1.541, 5.17, 22.056], [1.825, 1.735, 19.859], [1.965, 7.153, 17.806], [9.144, 2.435, 17.518], [1.545, 1.667, 22.055], [0.424, 6.918, 21.765], [7.274, 10.264, 17.808], [6.795, 1.665, 22.063], [8.838, 7.406, 15.358], [9.692, 1.651, 19.781], [5.944, 8.753, 18.249], [8.37, 6.811, 19.443], [5.68, 3.416, 21.771], [9.576, 8.765, 19.8], [1.544, 8.668, 22.054], [0.429, -0.083, 21.765], [0.106, 5.167, 23.581], [5.353, 5.167, 23.584], [8.748, 2.432, 14.735], [3.261, 3.214, 19.407], [9.458, 6.916, 23.158], [8.206, -0.091, 21.578], [7.134, 5.175, 19.944], [4.16, 5.152, 19.038], [1.826, -0.104, 18.128], [8.45, 0.02, 19.538], [2.952, 3.418, 21.574], [9.463, -0.087, 23.157], [8.166, 5.168, 23.532], [8.169, 1.668, 23.533], [0.466, 8.781, 18.403], [2.912, 5.172, 23.527], [6.288, 1.338, 15.727], [5.249, 2.098, 12.339], [6.793, 8.666, 22.061], [2.948, 6.925, 21.572], [0.427, 3.418, 21.766], [2.916, 1.668, 23.527], [4.205, 6.917, 23.156], [5.356, 1.665, 23.584], [3.151, 6.888, 19.52], [0.092, 0.857, 13.676], [8.166, 8.665, 23.534], [8.134, 3.285, 19.354], [4.759, 7.586, 16.94], [3.542, 1.892, 12.884], [1.306, 1.579, 16.082], [2.382, 3.548, 15.849], [6.606, 2.552, 13.794], [7.841, 6.141, 14.548], [4.625, 10.324, 17.855], [7.408, 0.811, 13.168], [3.61, 7.093, 13.729], [3.06, 7.585, 15.771], [2.876, 3.44, 12.163], [1.478, 3.534, 17.973], [5.745, 5.194, 17.293], [9.893, 7.084, 18.003], [1.448, 0.125, 14.876], [6.75, 3.555, 17.857], [0.571, 5.261, 15.928], [6.797, 6.331, 10.283], [6.622, 4.99, 15.234], [8.751, 10.028, 15.283], [8.558, 10.114, 12.548], [4.316, 1.665, 19.786]]}, "run_times": ["melt and quench of 2 cells with the learned potential PET-MAD, 64 runs (166 atoms): 2,570 to 5,156 s each on 4 vCPUs (AMD EPYC, Intel Xeon).", "r²SCAN relaxation, 128 runs (166 atoms): 388 to 4,850 s each on 16 vCPUs (AMD EPYC, Intel Xeon).", "HSE06 single point, 4 runs (166 atoms): 879 to 1,239 s each on 16 vCPUs (AMD EPYC, Intel Xeon)."]}